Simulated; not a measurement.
{"formula": "K2Cd2OSe2", "space_group": "C2/m", "property": "lattice thermal conductivity", "of": {"temperature_K": 600}, "method": {"name": "the phonons' Boltzmann equation with three-phonon, four-phonon and isotope scattering, and wave-like tunnelling between branches, on forces from r²SCAN+rVV10", "program": "The DFT code, phono3py 4.13 and FourPhonon 1.3, with our own scripts for the force constants", "known_error": "In our tests near 300 K, some in PBEsol, crystals that were too anharmonic for this method or had imaginary modes came out at 0.3 to 4 times the measured value."}, "notes": ["The crystal is taken as perfectly ordered, and any mixing of its elements on one kind of site, as in a solid solution, would usually lower the conductivity, and greatly if their masses differ widely.", "Wavevectors q are in the reciprocal axes of the conventional cell.", "The remaining notes are on the crystal's structure and ground state.", "The gap of an oxide of Zn, Cd, In or tetravalent Sn in r²SCAN+rVV10 is often half the real one."], "caution": "Some of these results are doubtful; see the notes after them.", "values": {"conductivity_W_per_m_K": null}, "structure": {"cell": {"a": 12.979, "b": 4.194, "c": 7.393, "beta": 120.93}, "sites": [["K", "4i", 0.4538, 0, 0.7124], ["Cd", "4i", 0.1815, 0, 0.0835], ["O", "2a", 0, 0, 0], ["Se", "4i", 0.1833, 0, 0.709]], "relaxed_in": "r²SCAN+rVV10", "starting_structure": "a calculated one from the Alexandria database"}, "ground_state": {"method": "r²SCAN+rVV10", "program": "dft", "energy_above_hull_meV_per_atom": 31, "magnetic_order": "none"}, "notes_on_the_results": {"notes": ["The conductivity isn't settled, since in displacements as large as thermal motion's at 600 K the cubic forces are 35.7% of the harmonic ones, and we trust force constants of the lattice at rest only up to 30%. The fitted force constants give no imaginary phonon.", "Its phonons' widths are on average 14.5% of their frequencies, where we trust this perturbation theory only up to 8%. Without four-phonon scattering, whose calculated rates are unsure once they are so high, the mean width would be 7.0%. The solution itself came to 0.67 W/(m K), as a mean over directions. That and the figures below may be far off, and count as no values. In our tests, crystals that were too anharmonic mostly came out at 0.4 to 0.9 times their measured conductivities, but CuI at 4 times. The force constants were fitted to the forces in 206 randomly displaced supercells, with Born charges found by perturbation theory with r²SCAN.", "By direction, the solution came to 0.72 W/(m K) along a, 0.76 along b and 0.52 along c, and its principal values are 0.51, 0.74 and 0.76. The lowest lies 14° from c.", "The heat capacity is 1.65 MJ/(m³ K). In displacements as large as classical thermal motion's, the cubic forces are 36% of the harmonic ones. The strongest bonds set that figure, which says little of a loosely held atom. Over all the modes, most of which carry little heat, the phonons' widths are on average 14.5% of their frequencies, and would be 7.0% without four-phonon scattering. Four-phonon collisions make 22% of the scattering of those that carry the heat.", "Half of the heat is carried by phonons below 30 cm⁻¹, and nine tenths below 95, in a spectrum that reaches 636 and whose widest gap runs from 229 to 587. Half is carried by free paths of over 10 nm, in modes that hold 0.73% of the heat capacity. Half is carried by phonons that are faster than 1.6 km/s, and half by those that live longer than 4.6 ps. These medians follow whichever modes still carry the heat, so more scattering can raise them.", "By frequency, in steps of 20 cm⁻¹ from zero, the shares of the heat are 29, 40, 15, 5, 1, 3 and 2%, with 5% above 140. By branch, counted from the lowest at each wavevector, the first 6 carry 28, 27, 28, 2, 4 and 0%, and the other 15 together 10%.", "These are the 8 modes with the largest shares of the heat on this mesh of 1,530 wavevectors, each with its number of equivalent wavevectors, its frequency, speed and lifetime, and their joint share: branch 3 at q = (1/5, 0, 0), ×2, 22 cm⁻¹, 3.6 km/s, 23 ps, 3.7%; branch 1 at q = (0, 0, 1/9), ×2, 9 cm⁻¹, 1.6 km/s, 94 ps, 2.9%; branch 3 at q = (1/5, 0, −1/9), ×2, 19 cm⁻¹, 3.3 km/s, 21 ps, 2.8%; branch 2 at q = (0, 1/17, 1/9), ×4, 12 cm⁻¹, 1.6 km/s, 51 ps, 2.7%; branch 3 at q = (0, 1/17, 0), ×2, 17 cm⁻¹, 3.7 km/s, 18 ps, 2.5%; branch 3 at q = (1/5, 1/17, −1/9), ×4, 23 cm⁻¹, 3.1 km/s, 9.8 ps, 1.9%; branch 3 at q = (0, 0, 1/9), ×2, 17 cm⁻¹, 3.0 km/s, 14 ps, 1.6%; branch 1 at q = (1/5, 1/17, 0), ×4, 13 cm⁻¹, 1.7 km/s, 26 ps, 1.6%. The modes nearest Γ also stand for the longer waves that the mesh misses, so their shares, and those of the lowest frequencies, depend on the mesh. The four-phonon rates are sampled at random, so the lifetime and share of a mode that is scattered mostly that way can be far off.", "It would be 80% higher without four-phonon scattering, the same with one isotope of each element, and 1% lower by relaxation times, which treat every collision as resisting the flow. The rise without four-phonon scattering is more than those collisions' share suggests, partly since it rests on modes with little other scattering, which are sampled coarsely. Tunnelling between modes gives 27% of it, or 0.18 W/(m K), which is left out of the shares of the heat above. Our own correction for the longest sound waves, which phono3py's mesh samples poorly, gives 10% of the conductivity. In grains of 100 nm, whose walls scatter every phonon, it is 0.58 W/(m K), or 87% as much. That includes 0.18 W/(m K) of tunnelling, which was calculated again with the walls' scattering added to the modes' widths. Of the heat in those grains, tunnelling aside, half is carried below 34 cm⁻¹ and nine tenths below 108, and the lowest three branches carry 80%. With tunnelling, the conductivity within such a grain is 0.63 W/(m K) along a, 0.68 along b and 0.44 along c. Tunnelling isn't calculated again for the mean values without four-phonon scattering and with one isotope of each element, but is held at 0.18 W/(m K).", "By the fitted force constants, the lowest optical mode at Γ is 64 cm⁻¹, with 70% of its kinetic energy on Cd, 19% on Se and 11% on K; and the lowest mode of the waves that double the cell, at q = (0, 0, 1/2), is 29 cm⁻¹, moving the atoms mostly along a, with 57% of its kinetic energy on Cd, 30% on Se and 11% on K. Under 40 cm⁻¹ the fit can be off by tens of cm⁻¹, and can hide a weak instability. A mode can be low because its atoms are heavy, so these shares needn't show which atom is held most loosely.", "At 600 K its phonons are strongly damped. Heat then also shifts their frequencies, which is left out, and can change the value by a third or more.", "A separate calculation of its harmonic spectrum, by frozen waves, found no imaginary mode at its own wavevectors."]}, "run_times": {"this_property": ["Drawing of randomly displaced supercells: 2 s on 4 vCPUs (Intel Xeon).", "r²SCAN+rVV10 single point, 154 runs: from 6 s to 29 s (both of those: 28 atoms, 12 k-points) on 16 vCPUs, summing to 36 min.", "r²SCAN+rVV10 single point, 56 runs: from 23 s (21 atoms, 12 k-points) to 41 s (28 atoms, 9 k-points) on 4 vCPUs (Intel Xeon), summing to 28 min.", "r²SCAN DFPT permittivity and Born charges with their ground state (7 atoms, 108 k-points, further k-points of its own for the field's response): 60 s on 16 vCPUs (Intel Xeon).", "phono3py and FourPhonon, phonon Boltzmann transport with three-phonon scattering and randomly sampled four-phonon processes, after a fit of force constants to given forces (7 atoms, 1,530 three-phonon q-points): 6.5 min on 16 vCPUs (AMD EPYC).", "Together these used 13 vCPU-hours."]}}